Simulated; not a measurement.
{"formula": "La5Sc4Au4", "space_group": "I4/m", "property": "magnetic ground state among collinear orders", "method": {"name": "r²SCAN", "program": "dft", "known_error": "On metals with no moment on V to Ni or in an f shell in our tests, it told rightly whether a magnet has a net moment or is an antiferromagnet in 4 of 7, gave moments to 7 of 18 that have no magnetic order, and made weak magnets' moments several times too large. Its competing phases and elements may have used any of our builds. Put on one zero, their energies agreed within 0.13 meV per atom in nine of ten, but about one magnetic run in fifty ended in another state."}, "notes": ["The moments are spins alone, and a site's is that within a sphere whose radius is about 0.4 of its atom's shortest bond.", "A label such as La2 counts that element's sites, in the structure's order.", "The values with spin–orbit coupling rest on a further run, with no atom moved and the spins started along c. All the others leave it out."], "caution": "Some of these results are doubtful; see the notes after them.", "values": {"magnetic_order": "antiferromagnetic", "kind_of_order_is_decided_in_this_method": false, "net_moment_μB_per_formula_unit": 0.0, "site_moments_μB": {"La2": [0.07, -0.07], "Sc": [0.24, -0.24]}, "with_spin_orbit": {"sizes_of_spin_moments_μB": {"Sc": 0.24}}, "without_it_on_the_same_k_points": {"sizes_of_spin_moments_μB": {"Sc": 0.25}}, "list_of_orders": [{"order": "the ground state's order (spins opposed in none of the Sc–Sc pairs at 3.67 Å and all at 6.28 Å)", "energy_meV_per_magnetic_atom": -9.7}, {"order": "spins opposed in all of the Sc–Sc pairs at 3.67 Å and all at 6.28 Å (0.2 μB on only half of the Sc)", "energy_meV_per_magnetic_atom": -5.6}, {"order": "parallel spins (0.1 μB on Sc)", "energy_meV_per_magnetic_atom": -3.1}, {"order": "no moments", "energy_meV_per_magnetic_atom": 0}]}, "structure": {"cell": {"a": 13.516, "c": 3.875}, "sites": [["La", "2a", 0, 0, 0], ["La", "8h", 0.2906, 0.3577, 0], ["Sc", "8h", 0.1167, 0.5742, 0], ["Au", "8h", 0.043, 0.2416, 0]], "relaxed_in": "r²SCAN", "starting_structure": "a calculated one from the Alexandria database"}, "ground_state": {"method": "r²SCAN", "program": "dft", "energy_above_hull_meV_per_atom": 94}, "notes_on_the_results": {"notes": ["A second start reached a lower form with another magnetic state, so the kind of order isn't decided.", "By their coarse meshes of k-points, the list's energies can be several meV off.", "Started from a learned potential's guess instead, DFT relaxes the crystal into another form, with space group I4/m and 27.22 Å³ per atom, which is 17 meV per atom lower, and which the energy above the hull doesn't count. That form is ferromagnetic, with moments of up to 0.25 μB within atomic spheres.", "Spins are parallel out to 5.38 Å, and opposed in all of the Sc–Sc pairs at 6.27 Å and in none at 6.38 Å. The spins form (100) layers 2.6 to 4.2 Å apart, two up and two down. DFT often gives a metal weak moments that the real one lacks, so this one's may not be real.", "This is the lowest state found from nine collinear starts. The list's distances and energies, per Sc, are from rougher runs with fewer k-points, on the structure relaxed from parallel spins. With the two compared states relaxed and with the full k-points, this state lies 14.9 meV per Sc below the state without moments."]}}